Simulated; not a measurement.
{"formula": "ReO2", "space_group": "Pbcn", "property": "effective masses", "method": {"name": "r²SCAN without spin–orbit coupling or phonons, as the bare bands' conductivity masses, averaged over each edge's carriers at 300 K", "program": "The DFT code and BoltzTraP2 26.3.1", "known_error": "We have no test on magnets, whose masses depend strongly on the functional."}, "notes": ["A carrier's mass is the harmonic mean over directions.", "The distance to the next band is the least at one k-point, among the states within 0.1 eV of the edge.", "The moments are held in their order, which a real crystal may have lost at 300 K. Another order, even of nearly the same energy, can halve or double a heavy mass.", "Coordinates of k are in the reciprocal axes of the conventional cell.", "The remaining notes are on the crystal's structure and ground state.", "The magnetic orders were compared without spin–orbit coupling, which is strong on Re, and can change which is lowest.", "r²SCAN can choose the wrong magnetic order, or give one to a crystal that really has none."], "caution": "Some of these results are doubtful; see the notes after them.", "values": {"electron_mass_mₑ": 1.3, "electron_masses_by_direction_mₑ": {"along b": 0.85, "along c": 1.5, "along a": 2.4}, "electron_density_of_states_mass_mₑ": 1.4, "effective_density_of_conduction_states_at_300_K_per_cm3": 3.9e+19, "conduction_bottom_at": "Γ", "distance_to_the_next_conduction_band_of_its_spin_eV": 0.88, "hole_mass_mₑ": 1.1, "hole_masses_by_direction_mₑ": {"along b": 0.71, "along c": 0.85, "along a": 12}, "hole_density_of_states_mass_mₑ": 4.5, "effective_density_of_valence_states_at_300_K_per_cm3": 2.4e+20, "valence_top_at": "near k = (0, 0.5, 0.49)", "distance_to_the_next_valence_band_of_its_spin_eV": 0.0}, "structure": {"cell": {"a": 4.831, "b": 5.659, "c": 4.564}, "sites": [["Re", "4c", 0, 0.1069, 0.25], ["O", "8d", 0.2584, 0.1396, 0.5907]], "relaxed_in": "r²SCAN", "starting_structure": "a measured one from the Crystallography Open Database"}, "ground_state": {"method": "r²SCAN", "program": "dft", "energy_above_hull_meV_per_atom": 0, "magnetic_order": "antiferromagnetic"}, "notes_on_the_results": {"notes": ["Spin–orbit coupling, which is left out, takes much of r²SCAN's gap, so the real masses may be far from these, and even several times lighter.", "HSE06 puts the valence top at zone-boundary point k = (0.5, 0.5, 0.5), so the holes' masses may differ from these.", "The gap of these bands, 0.18 eV, is well under HSE06's, 1.08, but HSE06 can overstate the gaps of such compounds, so either may be the nearer.", "The real crystal may be a metal, without these band edges.", "The remaining notes are on the crystal's structure and ground state.", "Without a U, the gap in r²SCAN of a compound with moments on an open d shell can be several times too narrow."]}, "run_times": {"this_property": ["r²SCAN single point with band energies, 6 runs (12 atoms, 300 k-points, spin-polarised): from 16 s (bands at 114 k-points) to 25 s (bands at 291 k-points) on 16 vCPUs (AMD EPYC), summing to 2.1 min.", "r²SCAN single point with band energies (12 atoms, 300 k-points, bands at 1 k-point, spin-polarised): 26 s on 4 vCPUs (AMD EPYC).", "BoltzTraP2, band interpolation and Boltzmann transport (12 atoms, 8 bands, 709 irreducible k-points): 49 s on 4 vCPUs (AMD EPYC).", "Together these used 39 vCPU-minutes."]}}